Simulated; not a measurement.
{"formula": "La7CoCl12", "space_group": "R-3", "property": "band gap", "method": {"name": "HSE06, without phonons or spin–orbit coupling, but for the values that name the coupling", "program": "dft", "known_error": "In our tests on eight compounds of Cr, Fe, Co or Ni without moments, HSE06's gap was always wider than the measured one, by 0.5 to 2.3 eV, about as much as it lay above plain r²SCAN's."}, "notes": ["If this gap lies between the filled and the empty d levels of Co, HSE06 may overstate it, since in pyrite it sets such levels over 1 eV farther apart than GW does (Zhang and Jiang, 2021, Front. Chem. 9, 747972).", "HSE06's band edges were sought on its k-mesh, at points where the ground state's bands lie at or near their edges, and where its own levels pointed to a narrower gap. So a place that symmetry doesn't fix is usually taken from those bands, and is only rough.", "The change that spin–orbit coupling makes to the gap is from HSE06 made self-consistent with it.", "Coordinates of k are in the reciprocal axes of the conventional cell."], "values": {"band_gap_eV": 0.59, "gap_type": "indirect", "valence_top_at": "zone-boundary point k = (0.5, 0, 0.5)", "conduction_bottom_at": "zone-boundary point k = (0.5, 0.5, 0)", "least_direct_gap_eV": 0.62, "least_direct_gap_at": "near k = (0.41, −0.04, 0.33)", "band_gap_with_spin_orbit_eV": 0.57, "valence_top_with_spin_orbit_at": "Γ", "least_direct_gap_with_spin_orbit_eV": 0.61}, "structure": {"cell": {"a": 14.703, "c": 10.62}, "sites": [["La", "3a", 0, 0, 0], ["La", "18f", 0.0333, 0.1675, 0.3525], ["Co", "3b", 0, 0, 0.5], ["Cl", "18f", 0.0214, 0.5771, 0.1561], ["Cl", "18f", 0.0361, 0.1656, 0.8356]], "relaxed_in": "r²SCAN+rVV10", "starting_structure": "a calculated one from the Alexandria database"}, "ground_state": {"method": "r²SCAN+rVV10", "program": "dft", "energy_above_hull_meV_per_atom": 109, "band_gap_eV": 0.28, "magnetic_order": "none"}, "run_times": {"this_property": ["HSE06 single point with band energies, 3 runs (20 atoms, 3×3×3 k-mesh): from 69 s (bands at 5 k-points) to 1.9 min (bands at 18 k-points) on 32 vCPUs (Intel Xeon), summing to 5.0 min.", "HSE06 single point with band energies, 4 runs (20 atoms, 2×2×2 k-mesh): from 47 s (bands at 9 k-points) to 2.4 min (bands at 19 k-points) on 16 vCPUs, summing to 5.6 min.", "HSE06 single point (20 atoms, 3×3×3 k-mesh): 35 s on 32 vCPUs (Intel Xeon).", "HSE06 single point (20 atoms, 2×2×2 k-mesh): 28 s on 16 vCPUs (Intel Xeon).", "r²SCAN+SOC single point with band energies (20 atoms, 3×3×3 k-mesh, with a search for the band edges over many further k-points): 37 s on 16 vCPUs (Intel Xeon).", "HSE06+SOC single point with band energies, 3 runs (20 atoms, 2×2×2 k-mesh): from 3.4 min (bands at 2 k-points) to 15 min (bands at 19 k-points) on 32 vCPUs (Intel Xeon), summing to 33 min.", "r²SCAN single point (20 atoms, 3×3×3 k-mesh): 10 s on 4 vCPUs (AMD EPYC).", "r²SCAN single point (20 atoms, 4×4×4 k-mesh): 17 s on 16 vCPUs (Intel Xeon).", "r²SCAN single point with band energies, 2 runs (20 atoms, 54 k-points): 15 s (bands at 41 k-points) and 27 s (bands at 31 k-points) on 16 vCPUs.", "Together these used 23 vCPU-hours."]}}